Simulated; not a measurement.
{"formula": "Sr2HfVO6", "space_group": "C2/m", "property": "a calculation that gave no result", "of": {"calculation": "magnetocrystalline anisotropy", "settings": {"functional": "r2SCAN", "self-consistent": false}}, "method": {"name": "magnetocrystalline anisotropy, for the crystal as relaxed in r²SCAN+U (U = 1 eV on V)", "program": "dft"}, "notes": ["The remaining notes are on the crystal's structure and ground state.", "r²SCAN+U can choose the wrong magnetic order, or give one to a crystal that really has none.", "A U can give moments to a compound with one d electron that really has none, as it does the metal SrVO₃, and VO₂, whose ions really pair.", "With a U, an order of the d orbitals can distort a crystal far more than it really does."], "structure": {"cell": {"a": 7.81, "b": 8.077, "c": 5.577, "beta": 134.39}, "sites": [["Sr", "4g", 0, 0.2492, 0], ["Hf", "2c", 0, 0, 0.5], ["V", "2d", 0, 0.5, 0.5], ["O", "4h", 0, 0.2549, 0.5], ["O", "4i", 0.2183, 0, 0.0108], ["O", "4i", 0.3004, 0, 0.5739]], "relaxed_in": "r²SCAN+U (U = 1 eV on V)", "starting_structure": "a calculated one from the Materials Project"}, "ground_state": {"method": "r²SCAN+U", "program": "dft", "energy_above_hull_meV_per_atom": 22, "magnetic_order": "antiferromagnetic"}, "notes_on_the_results": {"notes": ["The anisotropy is not settled, since second variation couldn't be solved, and self-consistent runs alone aren't made for an order of so low a symmetry. The finest k-mesh has 60 points, with a smearing of 0.05 eV.", "The remaining notes are on the crystal's structure and ground state.", "The crystal's relaxation began in space group Fm-3m with 10 atoms in the primitive cell, and didn't keep that symmetry."]}, "run_times": {"this_calculation": ["r²SCAN single point with force-theorem magnetic anisotropy, stopped by an error (20 atoms, 60 k-points, spin-polarised): 1.8 min on 16 vCPUs (Intel Xeon).", "r²SCAN single point (20 atoms, 60 k-points, spin-polarised): 73 s on 16 vCPUs (Intel Xeon).", "pymatgen, Ewald sums of magnetic dipoles: 1 s on 4 vCPUs (AMD EPYC).", "Together these used 49 vCPU-minutes."]}}